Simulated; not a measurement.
{"formula": "Pb5(PO4)3Cl", "space_group": "P6_3/m", "property": "relaxed structure and ground state", "method": {"name": "B3LYP", "program": "dft", "in_general": "The crystal is relaxed with density functional theory in a plane-wave PAW code, using B3LYP, a hybrid functional that was fitted to molecules, with a fifth of exact exchange, with spin. DFT starts from a learned potential's guess (PET-MAD or PET-OMat) where that lies near the starting structure, and from the starting structure too where the guess goes far. A few collinear magnetic orders are tried wherever a moment survives, and the relaxation keeps the starting symmetry unless such an order lowers it. All this is at 0 K, for perfectly ordered crystals, without zero-point energy, spin–orbit coupling, a Hubbard U or long-range dispersion forces. Here r²SCAN relaxes each crystal first and searches its magnetic orders. B3LYP then relaxes it again on a coarser k-mesh, and its energy is corrected to the usual mesh by the change that r²SCAN shows between the two. In HSE06, where we tested it, that leaves an error of about 2 meV per atom in an insulator, and up to 20 in a metal. Where both functionals give a crystal no moments and a gap of over 0.15 eV, and r²SCAN shows that the coarser mesh displaces its structure, that is corrected in the same way.", "caveats": ["Spin–orbit coupling, which is left out, may narrow this gap. In our tests on 186 insulators with lead, pooled over methods from PBE and r²SCAN to hybrids and G₀W₀, it took 0.3 eV off the gap in the median, and up to 1.4."]}, "structure": {"cell": {"a": 10.262, "c": 7.389}, "sites": [["Pb", "4f", "1/3", "2/3", 0.0074], ["Pb", "6h", 0.265, 0.0239, 0.25], ["P", "6h", 0.4138, 0.3814, 0.25], ["O", "6h", 0.1375, 0.6455, 0.25], ["O", "6h", 0.531, 0.1213, 0.25], ["O", "12i", 0.0853, 0.3627, 0.5819], ["Cl", "2b", 0, 0, 0]], "relaxed_in": "B3LYP", "starting_structure": "a measured one from the Crystallography Open Database", "before_relaxation": {"space_group": "P6_3/m", "cell": {"a": 10.002, "c": 7.341}, "sites": [["Pb", "4f", "1/3", "2/3", 0.0048], ["Pb", "6h", 0.2547, 0.006, 0.25], ["P", "6h", 0.4104, 0.3785, 0.25], ["O", "6h", 0.1437, 0.6554, 0.25], ["O", "6h", 0.5248, 0.1154, 0.25], ["O", "12i", 0.0866, 0.3616, 0.5802], ["Cl", "2b", 0, 0, 0]]}}, "values": {"volume_Å3_per_atom": 16.05, "density_g_per_cm3": 6.68, "formation_energy_eV_per_atom": -1.995, "band_gap_eV": 5.06, "least_direct_gap_eV": 5.27, "magnetic_order": "none"}, "measured": ["Measured at an unlisted temperature: a = 10.002 Å and c = 7.341 Å (Mills et al., American Mineralogist 97, 415, 2012; COD 9016900). The relaxed volume is 6.0% larger. In the measured cell, the relaxed fractional coordinates put every atom within 0.16 Å of its measured place."], "notes_on_the_results": {"notes": ["Relaxed Pb₅(PO₄)₃Cl: space group P6_3/m, 42 atoms in the primitive cell, 16.05 Å³ per atom, 6.68 g/cm³", "Neighbours: Pb1 has 9 O (3 at 2.62, 3 at 2.69 and 3 at 2.95 Å). Pb2 has 5 O (1 at 2.39, 2 at 2.59 and 2 at 2.73 Å) and 2 Cl at 3.19 Å. P has 4 O (1 at 1.53, 2 at 1.55 and 1 at 1.57 Å). O1 has 1 P at 1.53 Å and 2 Pb at 2.62 Å. O2 has 1 P at 1.57 Å and 3 Pb (1 at 2.39 and 2 at 2.69 Å). O3 has 1 P at 1.55 Å and 3 Pb (1 at 2.59, 1 at 2.73 and 1 at 2.95 Å). Cl has 6 Pb at 3.19 Å. The shortest Pb–P distance is 3.19 Å and Pb–Pb 3.58 Å.", "Formation energy: −1.995 eV per atom, from fcc Pb (space group Fm-3m), black P (space group Cmce; measured enthalpies usually start from red P or else from white P, which lies higher), O₂ molecules and Cl₂ molecules.", "Magnetism: no moments.", "r²SCAN had relaxed the crystal to 15.20 Å³ per atom.", "Band gap (B3LYP): 5.06 eV, indirect, from a point near k = (0, 0, 0.39) to Γ. The least direct gap is 5.27 eV, at a point near k = (0, 0, 0.09). Spin–orbit coupling, which is left out, may narrow this gap. In our tests on 186 insulators with lead, pooled over methods from PBE and r²SCAN to hybrids and G₀W₀, it took 0.3 eV off the gap in the median, and up to 1.4. On this structure r²SCAN's gap is 3.86 eV, and its least direct gap is 4.05 eV. Here k is in the reciprocal axes of the conventional cell."]}, "run_times": {"this_calculation": ["The learned potential PET-MAD, first guess at the structure, which DFT may not use (42 atoms): 20 s on 4 vCPUs (AMD EPYC).", "r²SCAN single point, 2 runs (42 atoms): 12 s (80 k-points) and 25 s (36 k-points, spin-polarised) on 16 vCPUs.", "r²SCAN single point (42 atoms, 12 k-points): 10 s on 4 vCPUs (AMD EPYC).", "r²SCAN relaxation, 2 runs (42 atoms): 14 s (80 k-points, 2 steps) and 24 s (36 k-points, 6 steps) on 16 vCPUs.", "B3LYP relaxation (42 atoms, 12 k-points, 8 steps): 2.8 min on 16 vCPUs (AMD EPYC).", "r²SCAN single point with band energies, 3 runs (42 atoms, 3×3×3 k-mesh): from 10 s (bands at 9 k-points) to 18 s (bands at 29 k-points) on 16 vCPUs, summing to 39 s.", "B3LYP single point with band energies (42 atoms, 12 k-points, bands at 2 k-points): 74 s on 16 vCPUs (Intel Xeon).", "Together these used 96 vCPU-minutes."]}}